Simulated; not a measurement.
{"formula": "C8H12F6N4O6S2Zn", "space_group": "P-1", "property": "effective masses", "method": {"name": "r²SCAN+rVV10 without spin–orbit coupling or phonons, as the bare bands' conductivity masses, averaged over each edge's carriers at 300 K", "program": "The DFT code and BoltzTraP2 26.3.1"}, "notes": ["A carrier's mass is the harmonic mean over directions.", "The distance to the next band is the least at one k-point, among the states within 0.1 eV of the edge.", "A density-of-states mass gives the effective density of states at 300 K, and can lie under the conductivity mass where a band isn't parabolic.", "Values are capped at 50 mₑ. A heavier mass is only rough, and the interpolation's noise can make it far too light.", "Coordinates of k are in the reciprocal axes of the conventional cell.", "The remaining notes are on the crystal's structure and ground state.", "The gap in r²SCAN+rVV10 is typically 20 to 30% too narrow, by our tests."], "caution": "Some of these results are doubtful; see the notes after them.", "structure": {"cell": {"a": 8.858, "b": 9.444, "c": 10.951, "alpha": 97.14, "beta": 111.55, "gamma": 96.44}, "sites": [["Zn", "1a", 0, 0, 0], ["Zn", "1c", 0, 0.5, 0], ["C", "2i", 0.0279, 0.2896, 0.6338], ["C", "2i", 0.1027, 0.128, 0.7906], ["C", "2i", 0.196, 0.0982, 0.6109], ["C", "2i", 0.2447, 0.3931, 0.369], ["C", "2i", 0.3315, 0.3921, 0.0568], ["C", "2i", 0.3522, 0.8925, 0.3259], ["C", "2i", 0.3846, 0.5348, 0.8003], ["C", "2i", 0.4924, 0.2042, 0.1176], ["O", "2i", 0.0192, 0.608, 0.8407], ["O", "2i", 0.0336, 0.7812, 0.696], ["O", "2i", 0.1265, 0.1855, 0.1631], ["O", "2i", 0.149, 0.6846, 0.1467], ["O", "2i", 0.2197, 0.9067, 0.071], ["O", "2i", 0.4237, 0.7495, 0.1413], ["N", "2i", 0.0982, 0.0923, 0.8873], ["N", "2i", 0.1096, 0.1703, 0.6848], ["N", "2i", 0.2047, 0.4272, 0.0044], ["N", "2i", 0.4751, 0.3557, 0.1094], ["H", "2i", 0.0085, 0.6542, 0.2915], ["H", "2i", 0.0795, 0.7527, 0.4582], ["H", "2i", 0.1136, 0.3642, 0.6118], ["H", "2i", 0.1193, 0.0808, 0.5047], ["H", "2i", 0.2184, 0.995, 0.6424], ["H", "2i", 0.3125, 0.1668, 0.6301], ["H", "2i", 0.2767, 0.5542, 0.821], ["H", "2i", 0.3633, 0.5445, 0.6971], ["H", "2i", 0.3844, 0.1329, 0.0435], ["H", "2i", 0.4108, 0.4274, 0.8169], ["H", "2i", 0.398, 0.8147, 0.9007], ["H", "2i", 0.4944, 0.8153, 0.783], ["S", "2i", 0.058, 0.2837, 0.2344], ["S", "2i", 0.2795, 0.7972, 0.1515], ["F", "2i", 0.2014, 0.4912, 0.4438], ["F", "2i", 0.2338, 0.9496, 0.3521], ["F", "2i", 0.3302, 0.3086, 0.4479], ["F", "2i", 0.3433, 0.4637, 0.3209], ["F", "2i", 0.4041, 0.7991, 0.408], ["F", "2i", 0.4774, 1, 0.3515]], "relaxed_in": "r²SCAN+rVV10", "starting_structure": "a measured one from the Crystallography Open Database"}, "values": {"electron_mass_mₑ": 16, "electron_masses_by_direction_mₑ": {"at 3° from [01−1]": 5.8, "at 7° from the normal to the bc plane": "over 50", "at 11° from [011]": "over 50"}, "electron_density_of_states_mass_mₑ": 11, "effective_density_of_conduction_states_at_300_K_per_cm3": 9.3e+20, "conduction_bottom_at": "near k = (0.35, 0.32, −0.15)", "distance_to_the_next_conduction_band_eV": 0.09, "hole_mass_mₑ": 23, "hole_masses_by_direction_mₑ": {"along a": 8.2, "at 7° from b": "over 50", "at 4° from the normal to the ab plane": "over 50"}, "hole_density_of_states_mass_mₑ": 11, "effective_density_of_valence_states_at_300_K_per_cm3": 9.1e+20, "valence_top_at": "zone-boundary point k = (0.5, 0, 0)", "distance_to_the_next_valence_band_eV": 0.08}, "ground_state": {"method": "r²SCAN+rVV10", "program": "dft", "energy_above_hull_meV_per_atom": 325, "magnetic_order": "none"}, "notes_on_the_results": {"notes": ["The conduction band comes within 0.02 eV of its bottom at a point near k = (0.46, 0.13, −0.29) too.", "Electrons, whose edge lies at a point near k = (0.35, 0.32, −0.15): 5.80 mₑ at 3° from [01−1], 85 at 7° from the normal to the bc plane and 190 at 11° from [011], with a harmonic mean of 15.8. Their band comes within 0.02 eV of that edge at a point near k = (0.46, 0.13, −0.29), where the gap counts as direct. Their density-of-states mass, with all bands and valleys, is 11.1 mₑ. At the edge's own wavevector, the next band lies 0.19 eV higher. Among the states within 0.1 eV of the edge, that vertical distance falls to about 0.09 eV.", "The valence band comes within 0.02 eV of its top at a point near k = (0.46, 0.13, −0.29) too.", "Holes, whose edge lies at the zone-boundary point k = (0.5, 0, 0): 8.22 mₑ along a, 170 at 7° from b and 390 at 4° from the normal to the ab plane, with a harmonic mean of 23.0. Their band comes within 0.02 eV of that edge at a point near k = (0.46, 0.13, −0.29), where the gap counts as direct. Their density-of-states mass, with all bands and valleys, is 10.9 mₑ. At the edge's own wavevector, the next band lies 0.17 eV lower. Among the states within 0.1 eV of the edge, that vertical distance falls to about 0.08 eV.", "The remaining notes are on the crystal's structure and ground state.", "Its volume ends 6% smaller than in the measured structure from which it began. The calculation leaves out thermal and zero-point expansion."], "on_the_method": {"known_error": "We have no test on bands as narrow as its electrons' and holes', whose masses depend strongly on the functional, and whose real carriers often hop as small polarons."}}, "run_times": {"this_property": ["r²SCAN+rVV10 single point with band energies, 5 runs (78 atoms, 18 k-points): from 13 s (bands at 1 k-point) to 2.5 min (bands at 320 k-points) on 16 vCPUs (AMD EPYC), summing to 5.8 min.", "BoltzTraP2, band interpolation and Boltzmann transport (78 atoms, 8 bands, 288 irreducible k-points): 3 s on 4 vCPUs (AMD EPYC).", "Together these used 92 vCPU-minutes."]}}